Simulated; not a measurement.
{"formula": "Ba4Cu3Au", "space_group": "Pmm2", "property": "relaxed structure and formation energy", "method": {"name": "r²SCAN", "program": "dft", "known_error": "On alloys and other crystals with few anions or none in our tests, it missed measured formation enthalpies by 0.05 eV per atom and volumes by 1.5% on average. Its competing phases and elements may have used any of our builds. Put on one zero, their energies agreed within 0.13 meV per atom in nine of ten, but about one magnetic run in fifty ended in another state."}, "notes": ["A learned potential took the relaxation's first steps, and DFT finished it. No distortion of lower symmetry was looked for, except any that an order of spins or orbitals brings, so the crystal may be unstable against one.", "The values with spin–orbit coupling rest on a further run, with no atom moved. All the others leave it out.", "The hull is built from a list of measured and predicted phases of these elements, in the same method. Most of those were relaxed by a learned potential and then loosely by DFT, which in a few left the potential's cell as it was.", "In our tests the cohesive energies of 22 transition metals missed by 0.4 eV per atom on average, and a compound carries its elements' errors in proportion.", "The states at the Fermi level are averaged over about 0.1 eV.", "A label such as Ba1 counts that element's sites, in the structure's order.", "The formation energy is relative to bcc Ba, fcc Cu and fcc Au.", "Our list of phases has no other structure of this formula, so none was compared."], "structure": {"cell": {"a": 4.546, "b": 4.555, "c": 12.94}, "sites": [["Ba", "1a", 0, 0, 0], ["Ba", "1b", 0, 0.5, 0.4978], ["Ba", "1c", 0.5, 0, 0.7293], ["Ba", "1d", 0.5, 0.5, 0.2296], ["Cu", "1a", 0, 0, 0.3208], ["Cu", "1b", 0, 0.5, 0.8104], ["Cu", "1c", 0.5, 0, 0.4067], ["Au", "1d", 0.5, 0.5, 0.9218]], "relaxed_in": "r²SCAN", "before_relaxation": {"source": "a calculated one from the Alexandria database", "space_group": "Pmm2", "cell": {"a": 4.604, "b": 4.631, "c": 12.714}, "sites": [["Ba", "1a", 0, 0, 0], ["Ba", "1b", 0, 0.5, 0.4988], ["Ba", "1c", 0.5, 0, 0.7249], ["Ba", "1d", 0.5, 0.5, 0.2272], ["Cu", "1a", 0, 0, 0.3157], ["Cu", "1b", 0, 0.5, 0.8041], ["Cu", "1c", 0.5, 0, 0.4109], ["Au", "1d", 0.5, 0.5, 0.9227]]}}, "values": {"formation_energy_eV_per_atom": -0.182, "energy_above_hull_meV_per_atom": 50, "cohesive_energy_eV_per_atom": 3.09, "band_gap_eV": 0.0, "states_at_fermi_level_per_eV_per_atom": 0.71, "unenhanced_sommerfeld_coefficient_mJ_per_K2_per_mol_of_atoms": 1.67, "density_g_per_cm3": 5.81, "volume_Å3_per_atom": 33.49, "magnetic_order": "none", "formation_energy_with_spin_orbit_eV_per_atom": -0.185, "band_gap_with_spin_orbit_eV": 0.0, "states_at_fermi_level_with_spin_orbit_per_eV_per_atom": 0.72, "dimensions_of_bonding": 3, "is_polar": true, "nearest_neighbours_Å": {"Cu–Cu": 2.53, "Cu–Au": 2.69, "Ba–Cu": 3.23, "Ba–Au": 3.37}, "neighbours": {"Ba1": "3 Cu (2 at 3.35 and 1 at 4.15 Å) and 4 Au at 3.37 Å", "Ba2": "7 Cu (2 at 3.23, 4 at 3.43 and 1 at 4.04 Å)", "Ba3": "2 Au at 3.38 Å, 5 Cu (4 at 3.38 and 1 at 4.17 Å) and 2 Ba at 4.18 Å", "Ba4": "6 Cu (2 at 3.23 and 4 at 3.43 Å) and 1 Au at 3.98 Å", "Cu1 and Cu3": "2 Cu at 2.53 Å (128° apart) and 7 Ba (6 at 3.23 to 3.43 and 1 at 4.15 to 4.17 Å)", "Cu2": "2 Au at 2.69 Å (115° apart) and 7 Ba (2 at 3.35, 4 at 3.38 and 1 at 4.04 Å)", "Au": "2 Cu at 2.69 Å (115° apart) and 7 Ba (4 at 3.37, 2 at 3.38 and 1 at 3.98 Å)"}, "lowest_mixture_of_other_formulas": [{"formula": "Ba2Au", "space_group": "Fd-3m", "share_of_atoms": 0.375, "formation_energy_eV_per_atom": -0.562, "structure_is_from": "Alexandria"}, {"formula": "BaCu", "space_group": "P6_3/mmc", "share_of_atoms": 0.375, "formation_energy_eV_per_atom": -0.039, "structure_is_from": "the Materials Project"}, {"formula": "BaCu3", "space_group": "R-3m", "share_of_atoms": 0.25, "formation_energy_eV_per_atom": -0.028, "structure_is_from": "Alexandria"}], "energy_above_that_mixture_meV_per_atom": 50}, "notes_on_the_results": {"notes": ["No lower state came from starting with parallel or opposed spins. The relaxation ended with a net 0.11 μB in its cell of 8 atoms, which counts as only a trace, so the final run had no spin."]}, "run_times": {"relaxation_and_ground_state": ["The learned potential PET-MAD, first guess at the structure, which DFT may not use (8 atoms): 17 s on 4 vCPUs (AMD EPYC).", "r²SCAN single point, 12 runs (8 atoms): from 14 s (120 k-points, light settings) to 56 s (120 k-points, spin-polarised, light settings) on 4 vCPUs (AMD EPYC), summing to 7.2 min.", "r²SCAN single point (16 atoms, 64 k-points, spin-polarised, light settings): 37 s on 16 vCPUs (AMD EPYC).", "r²SCAN relaxation (8 atoms, 128 k-points, spin-polarised, 6 steps): 42 s on 16 vCPUs (AMD EPYC).", "r²SCAN single point with band energies (8 atoms, 196 k-points, bands at 177 k-points): 17 s on 16 vCPUs (AMD EPYC).", "r²SCAN single point with density of states (8 atoms, 96 k-points, 768-point k-mesh for the density of states): 16 s on 16 vCPUs (AMD EPYC).", "r²SCAN+SOC single point with density of states (8 atoms, 96 k-points, 768-point k-mesh for the density of states): 54 s on 16 vCPUs (AMD EPYC).", "Together these used 74 vCPU-minutes."]}}